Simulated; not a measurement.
{"formula": "Ag2IF", "space_group": "Cmce", "property": "relaxed structure and formation energy", "method": {"name": "r²SCAN+rVV10", "program": "dft"}, "notes": ["A learned potential took the relaxation's first steps, and DFT finished it. No distortion of lower symmetry was looked for, except any that an order of spins or orbitals brings, so the crystal may be unstable against one.", "The values with spin–orbit coupling rest on a further run, with no atom moved. All the others leave it out.", "The hull is built from a list of measured and predicted phases of these elements, in the same method. Most of those were relaxed by a learned potential and then loosely by DFT, which in a few left the potential's cell as it was.", "In our tests the cohesive energies of 22 transition metals missed by 0.4 eV per atom on average, and a compound carries its elements' errors in proportion.", "A label such as Ag1 counts that element's sites, in the structure's order.", "The formation energy is relative to fcc Ag, solid I₂ and F₂ molecules.", "r²SCAN+rVV10 puts Cu's and Ag's filled d levels too high, so such a compound's gap is typically 1 to 2 eV too narrow, and can close.", "With spin–orbit coupling a gap in r²SCAN+rVV10 is usually too narrow, so it needn't be nearer the real one than the gap without."], "caution": "Some of these results are doubtful; see the notes after them.", "structure": {"cell": {"a": 6.255, "b": 11.862, "c": 8.95}, "sites": [["Ag", "8e", 0.25, 0.1847, 0.25], ["Ag", "8f", 0, 0.1356, 0.6001], ["I", "8f", 0, 0.1472, 0.932], ["F", "8f", 0, 0.0576, 0.3511]], "relaxed_in": "r²SCAN+rVV10", "before_relaxation": {"source": "a calculated one from the Alexandria database", "space_group": "Cmce", "cell": {"a": 6.378, "b": 19.548, "c": 6.977}, "sites": [["Ag", "8e", 0.25, 0.1387, 0.25], ["Ag", "8f", 0, 0.0568, 0.7162], ["I", "8f", 0, 0.1689, 0.9392], ["F", "8f", 0, 0.0531, 0.3688]]}}, "values": {"formation_energy_eV_per_atom": -0.723, "energy_above_hull_meV_per_atom": 29, "cohesive_energy_eV_per_atom": 2.89, "band_gap_eV": 1.16, "gap_is_direct": false, "least_direct_gap_eV": 1.41, "density_g_per_cm3": 7.23, "volume_Å3_per_atom": 20.75, "magnetic_order": "none", "formation_energy_with_spin_orbit_eV_per_atom": -0.716, "band_gap_with_spin_orbit_eV": 1.03, "least_direct_gap_with_spin_orbit_eV": 1.38, "dimensions_of_bonding": 3, "is_polar": false, "nearest_neighbours_Å": {"Ag–F": 2.33, "Ag–I": 2.97}, "neighbours": {"Ag1": "2 F at 2.35 Å (100° apart), 4 Ag (2 at 2.96 and 2 at 3.13 Å) and 4 I (2 at 3.01 and 2 at 3.28 Å) [AgF₂I₄ octahedron, angles 82 to 108°]", "Ag2": "2 F at 2.33 and 2.41 Å (78° apart), 2 Ag at 2.96 Å and 4 I (1 at 2.97, 1 at 2.98 and 2 at 3.14 Å) [AgF₂I₄ octahedron, angles 78 to 118°]", "I": "8 Ag at 2.97 to 3.28 Å", "F": "4 Ag (1 at 2.33, 2 at 2.35 and 1 at 2.41 Å)"}, "lowest_mixture_of_other_formulas": [{"formula": "Ag6IF5", "space_group": "P1", "share_of_atoms": 0.6, "formation_energy_eV_per_atom": -1.027, "structure_is_by_analogy": true}, {"formula": "AgI", "space_group": "P6_3mc", "share_of_atoms": 0.4, "formation_energy_eV_per_atom": -0.269, "structure_is_from": "the Materials Project"}], "energy_above_that_mixture_meV_per_atom": 1}, "notes_on_the_results": {"notes": ["The crystal's relaxation moved far from the starting structure.", "Through its 4 I and 2 F, Ag1 shares faces with 6 Ag, edges with 2 Ag, and corners with 12 Ag (Ag–F/I–Ag 120 to 151°). Through its 4 I and 2 F, Ag2 shares faces with 4 Ag, edges with 5 Ag, and corners with 12 Ag (Ag–F/I–Ag 120 to 168°).", "The crystal's strongest bonds, judged by their lengths, formed layers before its relaxation, and now form a three-dimensional network. A bond that joins them, Ag–Ag, has shortened from 6.17 to 2.96 Å.", "The crystal lies 29 meV per atom above another structure of this formula, one built by analogy with a form of K₂IF, in space group P2_1/m. That structure has a formation energy of −0.752 eV per atom and 20.5 Å³ per atom, and is listed with 8 atoms in its primitive cell. On its own mesh of k-points, that structure's gap is 1.2 eV in r²SCAN+rVV10.", "No lower state came from starting with parallel or opposed spins.", "The band gap is indirect, from a point near k = (0.54, 0, 0) to Γ. The least direct gap lies at Γ. Here k is in the reciprocal axes of the conventional cell."], "on_the_method": {"known_error": "On compounds with a large volume per atom in our tests, it missed measured formation enthalpies by 0.06 eV per atom and volumes by 1.7% on average. Its competing phases and elements may have used any of our builds. Put on one zero, their energies agreed within 0.13 meV per atom in nine of ten, but about one magnetic run in fifty ended in another state."}}, "run_times": {"relaxation_and_ground_state": ["The learned potential PET-MAD, first guess at the structure, which DFT may not use (16 atoms): 17 s on 4 vCPUs (AMD EPYC).", "r²SCAN+rVV10 single point, 4 runs (16 atoms, 24 k-points): from 14 s (light settings) to 39 s (spin-polarised, light settings) on 4 vCPUs (Intel Xeon), summing to 1.7 min.", "r²SCAN+rVV10 single point (16 atoms, 144 k-points): 6 s on 16 vCPUs (AMD EPYC).", "r²SCAN+rVV10 relaxation, 2 runs (16 atoms): 11 s (36 k-points, 4 steps) and 38 s (24 k-points, 22 steps) on 16 vCPUs (Intel Xeon).", "r²SCAN+rVV10 single point with band energies (16 atoms, 36 k-points, bands at 57 k-points): 19 s on 16 vCPUs (Intel Xeon).", "r²SCAN+rVV10 single point with band energies (16 atoms, 36 k-points, bands at 11 k-points): 33 s on 4 vCPUs (Intel Xeon).", "r²SCAN+rVV10+SOC single point with band energies, 2 runs (16 atoms, 24 k-points): 10 s (bands at 11 k-points) and 11 s (with a search for the band edges over many further k-points) on 16 vCPUs (AMD EPYC).", "Together these used 35 vCPU-minutes."]}}